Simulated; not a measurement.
{"formula": "La2Au4Zn3Sn", "space_group": "P-4m2", "property": "plasma frequency and Fermi velocity", "method": {"name": "r²SCAN", "program": "The DFT code and BoltzTraP2 26.3.1", "known_error": "In our tests on 28 metals, its plasma frequencies missed the measured ones by 13% in the median and were mostly too high, most of all in the magnets Fe and FeSn, at 1.7 and 2.6 times the measured."}, "notes": ["BoltzTraP2 interpolated the bands from 105 irreducible k-points. The sums over the Fermi surface are at 300 K, without spin–orbit coupling. The plasma frequency is Drude's, unscreened. All electrons are taken to have one mean free path λ, which isn't calculated. Correlations that make electrons heavier are left out."], "values": {"plasma_frequency_eV": 3.85, "rms_fermi_velocity_1e5_m_per_s": 4.8, "resistivity_times_mean_free_path_1e-16_ohm_m2": 16.8, "lowest_plasma_frequency_eV": 2.15, "highest_plasma_frequency_eV": 4.47, "resistivity_times_mean_free_path_along_best_axis_1e-16_ohm_m2": 12.5, "resistivity_times_mean_free_path_along_worst_axis_1e-16_ohm_m2": 52.5}, "structure": {"cell": {"a": 4.488, "c": 10.679}, "sites": [["La", "2g", 0, 0.5, 0.2419], ["Au", "1a", 0, 0, 0], ["Au", "1b", 0.5, 0.5, 0], ["Au", "2g", 0, 0.5, 0.6437], ["Zn", "1c", 0.5, 0.5, 0.5], ["Zn", "2g", 0, 0.5, 0.8784], ["Sn", "1d", 0, 0, 0.5]], "relaxed_in": "r²SCAN", "starting_structure": "a calculated one from the Alexandria database"}, "ground_state": {"method": "r²SCAN", "program": "dft", "energy_above_hull_meV_per_atom": 40, "magnetic_order": "none"}, "notes_on_the_results": {"notes": ["The plasma frequency is 4.47 eV in the ab plane and 2.15 along c, with a root mean square of 3.85. On their own k-mesh, these sums have 0.53 states per eV and atom at the Fermi level.", "The resistivity times λ is 12.5 × 10⁻¹⁶ Ω m² in the ab plane and 52.5 along c, with a harmonic mean of 16.8."]}, "run_times": {"this_property": ["r²SCAN single point with band energies (10 atoms, 216 k-points, bands at 50 k-points): 26 s on 4 vCPUs (AMD EPYC).", "r²SCAN single point with band energies, 2 runs (10 atoms, 216 k-points): 15 s (bands at 105 k-points) and 31 s (bands at 320 k-points) on 16 vCPUs.", "BoltzTraP2, band interpolation and Boltzmann transport, 2 runs (10 atoms, 8 bands): 4 s (50 irreducible k-points) and 4 s (105 irreducible k-points) on 4 vCPUs (AMD EPYC).", "Together these used 15 vCPU-minutes."]}}